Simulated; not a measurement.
{"step": "Mo(OH)N* → MoON* + H*", "face": "β-Mo₂N(001)", "about": "Part of a network of reactions for the thermal atomic layer deposition of Mo2N on itself. The slab was cut from the crystal at rev-vdW-DF2's lattice (a = 4.244, c = 7.987 Å), and is 10.3 Å thick, with its lowest 67% of atoms held and Mo and N outermost. In rev-vdW-DF2 it had the lowest surface energy of 12 endings with the film's own formula, of 8 low-index faces that aren't polar, each in its smallest cell. In rev-vdW-DF2's tests of this slab with Cl, CO and an adatom, a finer k-mesh than the energies' moved an energy of adsorption by up to 0.03 eV (1.3%), a wider cell (where the site was the same) by 0.01 eV (0.4%), and more held layers by 0.01 eV (0.6%), where the percentages are of those energies' mean size. In rev-vdW-DF2 3.5% of the bulk crystal's phonon modes are imaginary, down to 125i cm⁻¹, so it may distort, though this slab didn't. By that functional's static energies this ending would take up more N wherever the film is stable, so a lone fragment here binds to a face that would probably be partly covered. Vibrations are taken on a rigid slab, so by the reduced mass the stretch of a bond to one of its N, other than H's, can be a quarter or more too low. The film is taken to be this form of the crystal, though it may grow in another, or be amorphous.", "method": "Plane-wave PAW DFT in our DFT code. rev-vdW-DF2 made the structures and vibrations, from starts that learned potentials proposed, and r²SCAN+rVV10, optB88-vdW and RPBE are single points on those structures. optB88-vdW is close kin to rev-vdW-DF2, so their agreement shows little, and RPBE has no dispersion, so it binds large fragments too weakly. A star marks what is adsorbed. Each fragment is alone in its cell on a clean face, where a film that grows is crowded and rough. Energies are electronic, with no zero-point energy unless they say so. The slab is Mo72N36, with its lowest 72 atoms held, in a cell of 1.08 nm² by 25 Å, with a dipole correction. Its k-mesh is 2×2 shifted for structures and 3×3 shifted for energies, which are extrapolated from a Gaussian smearing of 0.2 eV. Each energy had a search for lower electronic states. rev-vdW-DF2's also tested for a magnet, and the other methods have spin only where it found one. Wavenumbers are with the slab held still, so by the reduced mass the stretch of a bond to one of its atoms is too low, by up to about half where that atom is much the lighter. Reactants and products are each at their lowest found, and apart, from runs that aren't among those timed here. Atoms count as bonded within 1.22 times the sum of their covalent radii plus 0.1 Å, and hollows of different stacking aren't told apart.", "search": "The learned potential PET-MAD began 18 scans and 40 guesses with the bonds half made, and refined the lowest, which it also tried at 24 other places. Another learned potential climbed from 32 copies of the lowest tops. DFT tried 4 of the lowest paths, and a lower one may exist. Moves between sites and conformers are taken to be faster than the step. One calculator jumped between all these structures, which is the likely cause of any warning on its trajectory's energy.", "known_errors": ["Against 15 barriers of small molecules on Ru, Rh, Ir and NiAl, derived from measurements (three are those of functionals that match molecular beams, one of them RPBE), the mean absolute error was 0.41 eV (46% of the mean size) in rev-vdW-DF2, 0.50 (55%) in r²SCAN+rVV10, 0.35 (39%) in optB88-vdW and 0.16 (18%) in RPBE. On average rev-vdW-DF2 put the 7 from the gas 0.56 eV (77%) too low, the 5 splittings on the surface 0.29 eV (31%) too low and the 3 recombinations 0.28 eV (22%) too high. In rev-vdW-DF2, 29 differences between them of over 0.2 eV (0.87 on average) were 58% off, and 86% had the right sign. So rev-vdW-DF2 missed our pass mark (0.2 eV and 25%, with differences under 50% off and 85% right in sign). RPBE met it. Trends between faces are barely tested. No measured case had a halogen, a precursor or a large ligand, or was on Mo or a silicide.", "In all 26 whole reactions that were checked against tabulated enthalpies (of metal halides, carbonyls and RuO₄), all four methods put the way from the gaseous precursor to the film too far uphill, by a mean 1.6 to 1.9 eV a molecule (47% to 57% of the mean size). Their spread doesn't show this error, and how it's shared among the steps is unknown.", "A random 162 steps were searched again on PET-MAD alone, about three times as hard and from another seed. In rev-vdW-DF2 its top was over 0.1 eV lower (about 14% of a typical barrier) in 24, and that much higher in 11. Only 10 of the lower ones were converged saddles that lead to the products, and those were at most 0.5 eV lower.", "As a test of the program alone, VASP made r²SCAN+rVV10 single points on the same structures for 1099 steps of smaller fragments without spin. Its barriers differed from our DFT code's by a mean 0.004 eV (0.6% of their mean size), and by at most 0.03."], "outcome": "The top is a saddle that was converged on DFT's forces, with a negative curvature along its mode. DFT relaxations from its two sides gave the structures before and after it. Those could stop at 0.05 eV/Å, so either may be a shelf and no true minimum.", "top_above_the_reactants_eV": {"rev-vdW-DF2": 1.2, "r²SCAN+rVV10": 1.33, "optB88-vdW": 1.23, "RPBE": 1.41, "range": "0.21 eV, 16% of their mean size (0.13 eV without RPBE)"}, "reaction_energy_eV": {"rev-vdW-DF2": -0.25, "r²SCAN+rVV10": -0.18, "optB88-vdW": -0.23, "RPBE": -0.05, "range": "0.20 eV, 113% of their mean size (0.07 eV without RPBE)", "signs": "agree"}, "rates": {"about": "By transition-state theory, at kT/h over the highest in free energy of the top and the two sides, with no tunnelling, diffusion or count of equivalent paths. Where two fragments meet, a constant is per site, and is to be multiplied by both coverages. The adsorbate's atoms vibrate harmonically on a rigid slab, with imaginary modes and those under 50 cm⁻¹ raised to that, which understates the entropy of what is loosely bound.", "°C": [200, 300, 400], "forward": {"rev-vdW-DF2_zero_point_change_to_the_top_eV": -0.19, "rev-vdW-DF2_prefactor_over_the_top_at_300_°C_per_s": "5.1e+12", "log10_rate_constant_per_s": {"rev-vdW-DF2": [1.9, 3.8, 5.2], "r²SCAN+rVV10": [0.5, 2.7, 4.2], "optB88-vdW": [1.6, 3.6, 5.0], "RPBE": [-0.3, 2.0, 3.7], "range": [2.2, 1.8, 1.5], "range_without_RPBE": [1.4, 1.1, 1.0]}}, "backward": {"rev-vdW-DF2_zero_point_change_to_the_top_eV": -0.05, "rev-vdW-DF2_prefactor_over_the_top_at_300_°C_per_s": "1.4e+13", "log10_rate_constant_per_s": {"rev-vdW-DF2": [-1.9, 0.8, 2.7], "r²SCAN+rVV10": [-2.5, 0.3, 2.2], "optB88-vdW": [-1.9, 0.8, 2.7], "RPBE": [-1.9, 0.8, 2.7], "range": [0.6, 0.5, 0.5], "range_without_RPBE": [0.6, 0.5, 0.5]}}}, "in_rev-vdW-DF2": {"apart": {"Mo(OH)N*": "Mo to 4 Mo; N to 1 Mo; O to 1 Mo", "MoON*": "Mo to 4 Mo; N to 2 Mo; O to 1 Mo", "H*": "H to 4 Mo"}, "along_the_path": {"before": {"eV_against_the_top_on_the_structures_mesh": -0.79, "parting_O3–H4_Å": 0.98, "bonded": "Mo to 4 Mo; N to 2 Mo; O to 1 Mo"}, "top": {"eV_against_the_top_on_the_structures_mesh": 0.0, "parting_O3–H4_Å": 1.34, "bonded": "Mo to 4 Mo; N to 2 Mo; O to 1 Mo; H to 2 Mo"}, "after": {"eV_against_the_top_on_the_structures_mesh": -1.35, "parting_O3–H4_Å": 2.87, "bonded": "Mo to 4 Mo; N to 2 Mo; O to 1 Mo; H to 3 Mo"}}, "at_the_top": {"bonds_to_the_slab_Å": {"Mo1–Mo(s)": [2.49, 2.62, 3.08, 3.25], "N2–Mo(s)": [2.08, 2.09], "O3–Mo(s)": [2.13], "H4–Mo(s)": [2.08, 2.14]}, "own_bonds_Å": {"Mo1–N2": 1.82, "Mo1–O3": 1.92}, "bader_charge_e": -1.04, "bader_charges_e": {"Mo1": 1.04, "N2": -1.18, "O3": -1.01, "H4": 0.1}, "work_function_eV": {"clean": 4.15, "with_it": 4.31}, "d_band_centre_of_the_bonded_atoms_when_clean_eV": -0.29, "largest_move_of_a_slab_atom_Å": 0.23, "wavenumbers_cm-1": "1487i 112 128 173 223 279 357 424 488 620 755 910", "structure_Å": "Mo1 0.00 0.00 1.67; N2 -0.12 -1.78 1.29; O3 -1.52 1.15 1.88; H4 -1.91 2.26 1.23; Mo(s) -1.47 -2.19 -0.24; Mo(s) 1.38 0.79 -0.26; Mo(s) -1.66 0.79 -0.21; Mo(s) 1.33 -2.07 -0.19; Mo(s) -1.65 3.67 -0.35"}}, "run_times": ["a search for a fragment's poses with the learned potential PET-MAD (112 atoms): 608 s on 16 vCPUs (AMD EPYC).", "a search for a step's saddles with the learned potential PET-MAD (112 atoms): 1,052 s on 16 vCPUs (Intel Xeon).", "rev-vdW-DF2 search for a saddle and its ends in our DFT code, with the learned potential PET-MAD choosing the steps, 2 runs (112 atoms): 1,219 to 2,562 s each on 16 vCPUs (AMD EPYC, Intel Xeon).", "rev-vdW-DF2 relaxation of a slab in our DFT code (108 atoms): 56 s on 16 vCPUs (AMD EPYC).", "rev-vdW-DF2 single point on a slab in our DFT code, with a search for lower electronic states, 3 runs (108 to 112 atoms): 35 to 715 s each on 16 vCPUs (AMD EPYC, Intel Xeon).", "r²SCAN+rVV10 single point on a slab in our DFT code, with a search for lower electronic states, 2 runs (108 to 112 atoms): 155 to 332 s each on 16 vCPUs (AMD EPYC, Intel Xeon).", "optB88-vdW single point on a slab in our DFT code, with a search for lower electronic states, 2 runs (108 to 112 atoms): 103 to 247 s each on 16 vCPUs (AMD EPYC, Intel Xeon).", "RPBE single point on a slab in our DFT code, with a search for lower electronic states, 2 runs (108 to 112 atoms): 104 to 180 s each on 16 vCPUs (Intel Xeon).", "searches for saddles and their ends with a learned potential, and not DFT (112 atoms): 12 s on one shared H100.", "rev-vdW-DF2 force constants of an adsorbate by finite differences in our DFT code (112 atoms): 1,487 s on 16 vCPUs (Intel Xeon)."]}